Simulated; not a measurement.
{"formula": "W3CrB2", "space_group": "Fmm2", "property": "relaxed structure and formation energy", "method": {"name": "r²SCAN", "program": "dft", "known_error": "On magnetic metals in our tests, it missed measured formation enthalpies by 0.08 eV per atom and volumes by 2% on average. Its competing phases and elements may have used any of our builds. Put on one zero, their energies agreed within 0.13 meV per atom in nine of ten, but about one magnetic run in fifty ended in another state."}, "notes": ["A learned potential took the relaxation's first steps, and DFT finished it. No distortion of lower symmetry was looked for, except any that an order of spins or orbitals brings, so the crystal may be unstable against one.", "The values with spin–orbit coupling rest on a further run, with no atom moved and the spins started along c. All the others leave it out.", "The hull is built from a list of measured and predicted phases of these elements, in the same method. Most of those were relaxed by a learned potential and then loosely by DFT, which in a few left the potential's cell as it was.", "In our tests the cohesive energies of 22 transition metals missed by 0.4 eV per atom on average, and a compound carries its elements' errors in proportion.", "The states at the Fermi level are averaged over about 0.1 eV.", "A label such as W1 counts that element's sites, in the structure's order.", "The formation energy is relative to bcc W, antiferromagnetic bcc Cr and α-rhombohedral B.", "Our list of phases has no other structure of this formula, so none was compared.", "r²SCAN puts the magnetic metals Cr, Fe and Co too low in energy beside many of their compounds, so one that has been made can seem unstable, most of all where that element is among its competing phases. In our tests, the formation energies of CoSb, Co₂P, Zr₂Co, HfCo₂, FeGe, FeSi and Cr₃Si lay about 0.1 to 0.2 eV per atom above measured ones, but those of Pt's alloys with Cr or Fe (CrPt₃, FePt, FePt₃ and Fe₃Pt) lay about as far below.", "A non-collinear magnetic order, of which none was calculated, may be lower.", "r²SCAN can give a metal moments that are too large, or that the real one lacks, and can choose the wrong order."], "caution": "Some of these results are doubtful; see the notes after them.", "structure": {"cell": {"a": 4.648, "b": 7.821, "c": 7.729}, "sites": [["W", "4a", 0, 0, 0], ["W", "8c", 0, 0.168, 0.3314], ["Cr", "4a", 0, 0, 0.6571], ["B", "8b", 0.25, 0.25, 0.0826]], "relaxed_in": "r²SCAN", "before_relaxation": {"source": "a calculated one from the Open Quantum Materials Database", "space_group": "Fmm2", "cell": {"a": 4.675, "b": 7.84, "c": 7.715}, "sites": [["W", "4a", 0, 0, 0], ["W", "8c", 0, 0.1676, 0.3324], ["Cr", "4a", 0, 0, 0.6572], ["B", "8b", 0.25, 0.25, 0.0836]]}}, "values": {"formation_energy_eV_per_atom": -0.232, "energy_above_hull_meV_per_atom": 78, "cohesive_energy_eV_per_atom": 6.86, "band_gap_eV": 0.0, "states_at_fermi_level_per_eV_per_atom": 0.63, "unenhanced_sommerfeld_coefficient_mJ_per_K2_per_mol_of_atoms": 1.47, "density_g_per_cm3": 14.78, "volume_Å3_per_atom": 11.71, "magnetic_order": "ferromagnetic", "kind_of_order_is_decided_in_this_method": false, "net_moment_μB_per_formula_unit": 1.64, "formation_energy_with_spin_orbit_eV_per_atom": -0.225, "band_gap_with_spin_orbit_eV": 0.0, "states_at_fermi_level_with_spin_orbit_per_eV_per_atom": 0.58, "dimensions_of_bonding": 3, "is_polar": true, "nearest_neighbours_Å": {"B–B": 2.32, "W–B": 2.34, "Cr–B": 2.35}, "neighbours": {"W1": "4 B at 2.36 Å, 3 Cr (2 at 2.62 and 1 at 2.65 Å) and 8 W (2 at 2.88, 2 at 2.91 and 4 at 2.97 Å)", "W2": "4 B (2 at 2.34 and 2 at 2.35 Å), 7 W at 2.63 to 2.97 Å and 4 Cr (1 at 2.84, 1 at 2.92 and 2 at 2.99 Å)", "Cr": "4 B at 2.35 Å and 11 W at 2.62 to 2.99 Å", "B": "2 B at 2.32 Å, 6 W (2 at 2.34, 2 at 2.35 and 2 at 2.36 Å) and 2 Cr at 2.35 Å"}, "lowest_mixture_of_other_formulas": [{"formula": "W2CrB2", "space_group": "P4/mbm", "share_of_atoms": 0.833, "formation_energy_eV_per_atom": -0.371, "structure_is_by_analogy": true}, {"formula": "W", "share_of_atoms": 0.167}], "energy_above_that_mixture_meV_per_atom": 78}, "notes_on_the_results": {"notes": ["The magnetic order is undecided, since the lowest states are too close to rank with confidence."]}, "run_times": {"relaxation_and_ground_state": ["The learned potential PET-OMat, first guess at the structure, which DFT may not use (6 atoms): 11 s on 4 vCPUs (AMD EPYC).", "r²SCAN single point, 11 runs: from 6 s (6 atoms, 5×5×5 k-mesh, spin-polarised) to 31 s (12 atoms, 256 k-points, spin-polarised, light settings) on 4 vCPUs, summing to 3.2 min.", "r²SCAN single point, 7 runs (spin-polarised): from 13 s to 48 s (both of those: 24 atoms, 128 k-points, light settings) on 16 vCPUs, summing to 2.7 min.", "r²SCAN relaxation, 4 runs (spin-polarised): from 16 s (6 atoms, 576 k-points, 6 steps) to 37 s (12 atoms, 768 k-points, 4 steps) on 16 vCPUs, summing to 93 s.", "r²SCAN single point with band energies (6 atoms, 1,536 k-points, bands at 450 k-points, spin-polarised): 16 s on 16 vCPUs (AMD EPYC).", "r²SCAN single point with density of states (6 atoms, 256 k-points, 2,048-point k-mesh for the density of states, spin-polarised): 9 s on 16 vCPUs (AMD EPYC).", "r²SCAN+SOC single point with density of states (6 atoms, 256 k-points, 2,048-point k-mesh for the density of states): 30 s on 16 vCPUs (Intel Xeon).", "Together these used 96 vCPU-minutes."]}}